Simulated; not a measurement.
{"fragment": "Ir(C2H4)2(acac)", "formula": "IrC9H15O2", "covered_by": "CO*, 14 in the cell, or 7.7 a nm²", "abbreviations": {"acac": "acetylacetonate, C5H7O2"}, "face": "Ir(211)", "about": "Part of a network of reactions for the thermal atomic layer deposition of Ir on itself. The slab was cut from the crystal at rev-vdW-DF2's lattice (a = 3.859 Å), and is 8.5 Å thick, with its lowest 50% of atoms held. It has (111) terraces three atoms wide, between (100) steps. In rev-vdW-DF2's tests of this slab with Cl, CO and an adatom, a finer k-mesh than the energies' moved an energy of adsorption by up to 0.008 eV (0.4%), a wider cell (where the site was the same) by 0.009 eV (0.5%), and more held layers by 0.02 eV (1.2%), where the percentages are of those energies' mean size.", "method": "Plane-wave PAW DFT in our DFT code. rev-vdW-DF2 made the structures and vibrations, from starts that learned potentials proposed, and r²SCAN+rVV10, optB88-vdW and RPBE are single points on those structures. optB88-vdW is close kin to rev-vdW-DF2, so their agreement shows little. RPBE has no dispersion, so it binds large fragments too weakly, to the slab and to each other. A star marks what is adsorbed. Energies are electronic, with no zero-point energy unless they say so. PET-MAD ran with D3 dispersion. The slab is Ir120, with its lowest 60 atoms held, in a cell of 1.82 nm² by 30 Å, with a dipole correction. Its k-mesh is 2×2 shifted for structures and 2×2 shifted for energies, which are extrapolated from a Gaussian smearing of 0.2 eV. Each energy had a search for lower electronic states. rev-vdW-DF2's also tested for a magnet, and the other methods have spin only where it found one. In a bond or a structure the slab's atoms are marked (s) and the layer's (l), and z is from the slab's highest atom under the layer alone. Atoms count as bonded within 1.22 times the sum of their covalent radii plus 0.1 Å, and hollows of different stacking aren't told apart. Wavenumbers are with the slab held still, so by the reduced mass the stretch of a bond to one of its atoms is too low, by up to about half where that atom is much the lighter. The layer is held still too, so the stretch of a heavy atom's bond to one of its light atoms can be several times too low. The layer's copies are spectators, and whatever the equation names is added to them. Every structure has that same count, which stay whole on the slab but are arranged anew, and its energy is taken against the layer alone, as its own search arranged it, which needn't be the lowest way. What is added can squeeze the spectators into the rest of a small cell, which can cost more than on a wide face at this coverage. Only a metal atom that is added, bare or in a complex, may bond to spectators, and not if one of its ligands is their like. Any other bond to one counts as another species, and so as another step. Whether such a layer would form, or last at a process's temperature, isn't tested here.", "the_layer_alone_in_rev-vdW-DF2": {"copies_by_their_bonds": {"C to 1 Ir": 14}}, "known_errors": ["Against 9 binding energies of H, O and small molecules on Ru, Rh and Ir, derived from measurements, the mean absolute error was 0.33 eV (29% of the mean size) in rev-vdW-DF2, 0.49 (43%) in r²SCAN+rVV10, 0.33 (29%) in optB88-vdW and 0.29 (25%) in RPBE. In rev-vdW-DF2, all of them were too strong. RPBE's error is mostly that of NH₃ and two alkanes, which it binds too weakly or not at all. In rev-vdW-DF2, 7 differences between them of over 0.2 eV (0.61 on average) were 25% off, and 100% had the right sign. So rev-vdW-DF2 missed our pass mark (0.2 eV and 25%, with differences under 50% off and 85% right in sign). Trends between faces are barely tested. No measured case had a halogen, a precursor or a large ligand, or was on Mo or a compound.", "In all 26 whole reactions that were checked against tabulated enthalpies (of metal halides, carbonyls and RuO₄), all four methods put the way from the gaseous precursor to the film too far uphill, by a mean 1.6 to 1.9 eV a molecule (47% to 57% of the mean size). Their spread doesn't show this error, and how it's shared among the steps is unknown.", "That check is of clean faces. Among spectators only two values were checked, water's binding among O on Ru and CO's barrier to burning among O on Rh (with 0.44 of a layer, against the measured 0.5), and the mean absolute error was 0.18 eV (20% of the mean size) in rev-vdW-DF2, 0.33 (37%) in r²SCAN+rVV10, 0.18 (21%) in optB88-vdW and 0.27 (30%) in RPBE. These are too few for a pass.", "A lower arrangement may exist. A fragment that is no step's reactant has seldom had such a start.", "Of 161 random states and tops on covered faces, a search twice as long from another seed found one lower by over 0.1 eV for 29 (18%), by 1.12 eV at most, and only a higher one for 25. It found one for 1 of the 2 that had none.", "In 14 random cases with no spin in the narrower cells, VASP's r²SCAN+rVV10 gave the saddles' heights over their two ends within 0.008 eV of this program's on average (1.0% of their mean size), and 0.04 eV at worst."], "search": "The learned potential PET-MAD relaxed 56 starts, and then 48 changes to the lowest. The starts brought the free molecule down onto the layer or into a hole in it, or took its poses from the clean face, so a lower form may lie behind a barrier. Another learned potential relaxed the lowest again. DFT relaxed 5 of the proposed structures.", "reaction": "Ir(C2H4)2(acac)(g) → Ir(C2H4)2(acac)*", "its_energy_eV": {"covered": {"rev-vdW-DF2": -0.93, "r²SCAN+rVV10": -1.51, "optB88-vdW": -1.15, "RPBE": 2.95, "range": "4.46 eV, 273% of their mean size (0.58 eV without RPBE)", "signs": "differ, but only by RPBE's"}, "clean": {"rev-vdW-DF2": -3.2, "r²SCAN+rVV10": -3.92, "optB88-vdW": -3.1, "RPBE": -0.46}}, "rise_from_the_clean_face_eV": {"rev-vdW-DF2": 2.27, "r²SCAN+rVV10": 2.4, "optB88-vdW": 1.95, "RPBE": 3.41, "range": "1.46 eV, 58% of their mean size (0.45 eV without RPBE)", "signs": "agree"}, "entrance": {"about": "A rough estimate of what it costs to get through the layer. PET-MAD pressed the molecule through the layer onto the slab and lifted it off in several ways, and DFT relaxed only the highest point of the lowest one or two, with the height of its centre held and springs that keep its bonds from stretching far, which can raise it. A point whose layer then moved by over 0.8 Å is passed over, so the easiest way in may be lower. It lay 1.9 Å from the slab. That is no saddle, it includes any rearranging of the layer, and the factor has no entropy. In rev-vdW-DF2 it takes 0.6 eV/Å to hold it there, so it's on a steep slope, and the top lies elsewhere. The layer moved by up to 0.7 Å in that relaxation, so a point further in may lie higher.", "above_the_free_molecule_eV": {"rev-vdW-DF2": 0.21, "r²SCAN+rVV10": -0.26, "optB88-vdW": 0.17, "RPBE": 3.64, "range": "3.90 eV, 364% of their mean size (0.47 eV without RPBE)", "signs": "differ"}, "°C": [200, 300, 400], "log10_Boltzmann_factor": {"rev-vdW-DF2": [-2.3, -1.9, -1.6], "r²SCAN+rVV10": [0.0, 0.0, 0.0], "optB88-vdW": [-1.8, -1.5, -1.3], "RPBE": [-38.8, -32.0, -27.3], "range": [38.8, 32.0, 27.3], "range_without_RPBE": [2.3, 1.9, 1.6]}}, "in_rev-vdW-DF2": {"bonded": "Ir to 2 Ir; C to 1 Ir", "bonded_on_the_clean_face": "Ir to 2 Ir; C to 1 Ir (×3); H to 1 Ir; O to 1 Ir (×2)", "bonds_to_the_slab_Å": {"Ir1–Ir(s)": [2.63, 2.82], "C20–Ir(s)": [2.25]}, "own_bonds_Å": {"Ir1–C2": 2.19, "Ir1–C5": 2.17, "C2–C5": 1.42, "Ir1–C8": 2.12, "Ir1–C11": 2.16, "C8–C11": 1.41, "C14–C18": 1.5, "Ir1–O19": 2.13, "C18–O19": 1.26, "C18–C20": 1.46, "C20–C22": 1.47, "C22–C23": 1.49, "Ir1–O27": 2.14, "C22–O27": 1.25}, "bader_charge_e": 0.53, "bader_charges_e": {"Ir1": 0.69, "C2": -0.09, "C5": -0.09, "C8": -0.06, "C11": -0.12, "C14": 0.01, "C18": 0.8, "O19": -1.08, "C20": -0.13, "C22": 0.83, "C23": 0.02, "O27": -1.06}, "work_function_eV": {"the_layer_alone": 6.36, "with_it": 5.3}, "wavenumbers_cm-1": "54 68 83 95 103 110 115 133 145 159 166 178 188 221 228 246 260 265 279 310 369 401 422 445 477 500 516 585 613 675 739 785 807 833 835 903 908 916 949 963 975 982 990 993 995 1007 1028 1165 1175 1192 1194 1204 1209 1329 1334 1357 1370 1390 1401 1410 1415 1423 1453 1476 1490 1542 2875 2925 2954 2999 3023 3042 3045 3050 3058 3060 3079 3093 3119 3124 3172", "to_the_nearest_spectators_Å": ["H7–O(l) 2.32", "H26–O(l) 2.36", "H21–C(l) 2.43"], "structure_Å": "Ir1 0.00 0.00 2.32; C2 -0.64 -0.51 4.35; H3 0.18 -0.51 5.07; H4 -1.49 0.13 4.61; C5 -0.85 -1.62 3.49; H6 -1.87 -1.83 3.16; H7 -0.20 -2.49 3.55; C8 1.85 -0.58 3.20; H9 1.79 -1.51 3.76; H10 2.23 0.29 3.74; C11 2.00 -0.62 1.80; H12 2.52 0.18 1.27; H13 2.14 -1.61 1.33; C14 -3.65 2.50 2.48; H15 -4.31 1.72 2.06; H16 -3.86 2.57 3.56; H17 -3.87 3.47 2.02; C18 -2.21 2.12 2.31; O19 -1.94 0.89 2.39; C20 -1.22 3.20 2.19; H21 -1.69 4.15 2.44; C22 0.01 3.00 2.96; C23 0.58 4.14 3.74; H24 -0.14 4.43 4.53; H25 1.54 3.86 4.19; H26 0.71 5.03 3.11; O27 0.60 1.90 3.10; Ir(s) -0.26 0.93 -0.13; Ir(s) 0.27 -1.63 0.04; Ir(s) -0.85 3.53 -0.01; O(l) 1.58 -3.80 2.86; O(l) 2.86 5.60 2.29; C(l) -1.19 6.45 1.82"}, "doubts": ["Some of these results are doubtful; see the notes after them."], "notes_on_the_results": {"doubts": ["On PET-MAD 16 of 112 starts of Ir(C2H4)2(acac)* on the clean face broke up, so it may split as it lands. Its state is only the lowest that stayed whole."]}, "run_times": ["a search for a fragment's layers with the learned potential PET-MAD (196 atoms): 5,091 s on 16 vCPUs (AMD EPYC).", "anneals by molecular dynamics, and relaxations with a learned potential, and not DFT (148 atoms): 40 s on one shared H100.", "relaxations with a learned potential, and not DFT, 2 runs (148 to 175 atoms): 1 to 2 s each on one shared H100.", "rev-vdW-DF2 relaxation of a slab in our DFT code, 9 runs (148 to 175 atoms): 504 to 2,019 s each on 16 vCPUs (AMD EPYC, Intel Xeon).", "rev-vdW-DF2 single point on a slab in our DFT code, with a search for lower electronic states, 8 runs (148 to 175 atoms): 121 to 1,420 s each on 16 vCPUs (AMD EPYC, Intel Xeon).", "a search for a fragment's poses with the learned potential PET-MAD (147 atoms): 2,318 s on 16 vCPUs (AMD EPYC).", "a search for a fragment's poses among spectators with the learned potential PET-MAD (175 atoms): 2,442 s on 16 vCPUs (AMD EPYC).", "r²SCAN+rVV10 single point on a slab in our DFT code, with a search for lower electronic states, 4 runs (148 to 175 atoms): 468 to 937 s each on 16 vCPUs (AMD EPYC, Intel Xeon).", "optB88-vdW single point on a slab in our DFT code, with a search for lower electronic states, 4 runs (148 to 175 atoms): 105 to 486 s each on 16 vCPUs (AMD EPYC, Intel Xeon).", "RPBE single point on a slab in our DFT code, with a search for lower electronic states, 4 runs (148 to 175 atoms): 79 to 234 s each on 16 vCPUs (AMD EPYC, Intel Xeon).", "rev-vdW-DF2 force constants of an adsorbate by finite differences in our DFT code, 5 runs (175 atoms): 2,354 to 5,042 s each on 16 vCPUs (Intel Xeon).", "rev-vdW-DF2 relaxation with a molecule's height held in our DFT code, with the learned potential PET-MAD choosing the steps, 2 runs (175 atoms): 602 to 1,997 s each on 16 vCPUs (AMD EPYC, Intel Xeon)."]}